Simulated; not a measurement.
{"formula": "CaAuAs", "space_group": "P6_3/mmc", "property": "electron–phonon coupling and superconductivity", "method": {"name": "An attempt at harmonic phonons and their coupling to the electrons by linear response in r²SCAN, without spin–orbit coupling, and then at the isotropic Eliashberg equations, with an assumed μ* of 0.13, the conventional value (arXiv:cond-mat/9604124), which we take at the phonons' root mean square energy", "program": "dft"}, "notes": ["The DFT code relaxed the crystal again in r²SCAN, where its volume is the same. Linear response gave its harmonic phonons and their coupling to the electrons, on a mesh that stands for a supercell 13 Å wide. The electrons' smearing of 0.4 eV, with which the phonons were calculated, can hide a weak charge-density wave. For the sums over the Fermi surface, the phonons and their coupling were interpolated onto a much denser mesh.", "Spin–orbit coupling is left out, which may matter with Au."], "caution": "Some of these results are doubtful; see the notes after them.", "structure": {"cell": {"a": 4.411, "c": 7.966}, "sites": [["Ca", "2a", 0, 0, 0], ["Au", "2c", "1/3", "2/3", 0.25], ["As", "2d", "1/3", "2/3", 0.75]], "relaxed_in": "r²SCAN", "starting_structure": "a calculated one from the Materials Project"}, "values": {"electron_phonon_coupling_lambda": null, "superconducting_temperature_K": null}, "ground_state": {"method": "r²SCAN", "program": "dft", "energy_above_hull_meV_per_atom": 0, "magnetic_order": "none"}, "notes_on_the_results": {"notes": ["No value is given. It is a semimetal or a poor metal, with a plasma energy of 1.5 eV in r²SCAN, whose few carriers depend too much on the functional and the mesh.", "The run's numbers follow all the same. They may be far off.", "Coupling: λ = 0.06, with 0.03 states per eV per atom at r²SCAN's Fermi level. The phonons that couple have a logarithmic mean of 12.4 meV and a root mean square of 18.2 meV, so λ⟨ω²⟩ = 19 meV². That product goes inversely as the mass of the atoms that move, so it weighs light atoms most, and compares the strength of scattering only between crystals of like masses. The highest phonon is 28.3 meV.", "Phonons under 21.2 meV give half of λ. By wavevector, the 2% of the zone that couples most strongly gives half. The three lowest of the 18 branches give 17%. By the atoms that move, Ca gives 0.02, Au gives 0.02 and As gives 0.02.", "Transition: the isotropic Eliashberg equations give none down to 0.1 K with an assumed repulsion of μ* = 0.13, or even 0.10.", "The coupling makes the electrons 1 + λ = 1.06 times as heavy, and with that their heat capacity over the temperature is γ = 0.23 mJ/(mol K²) per formula unit. The bands alone give a plasma energy of E = 1.5 eV and a Fermi speed of v = 0.77 × 10⁶ m/s, in the mean over directions. With no isotropic transition, no gap, penetration depth or coherence length is given.", "With an eighth of the points on the mesh for the Fermi surface, λ comes out 30% lower. That is usually mostly the coarser mesh's own error, and no error bar. The density of states on the mesh for the Fermi surface is 13% below the converged one, so λ is probably about as much too low. The figure that is given for the states at the Fermi level is the converged one, and not the mesh's. The phonons' own mesh wasn't refined. At q = (0.5, 0, 0) and q = (0.5, 0, 0.5) in the reciprocal axes of the cell that is given, where a distortion would double the primitive cell, the phonons are merely interpolated, so an instability there could be missed."], "on_the_method": {"known_error": "In our tests on 39 superconductors it gave 0.3 to 5.5 times the measured transition temperature, and typically 1.3 times, on 20 its λ was typically 1.5 times the value inferred from experiment, and a few metals that hardly superconduct, or don't, got transitions of up to 12 K. Those runs had passed the checks that this one failed."}}, "run_times": {"this_property": ["r²SCAN single point, 3 runs (6 atoms): from 4 s (75 k-points) to 36 s (600 k-points) on 4 vCPUs (AMD EPYC), summing to 52 s.", "r²SCAN relaxation, 2 runs (6 atoms, 3 steps): 7 s (196 k-points) and 12 s (405 k-points) on 4 vCPUs (AMD EPYC).", "r²SCAN DFPT electron–phonon coupling with its ground state, Boltzmann resistivity and Eliashberg equations (6 atoms, 486 k-points, 18-point q-mesh, 3,888-point fine k- and q-mesh): 31 min on 60 vCPUs (Intel Xeon).", "Together these used 31 vCPU-hours."]}}